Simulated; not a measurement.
{"formula": "BaPt2Zn4", "space_group": "P4_2/mnm", "property": "relaxed structure and formation energy", "method": {"name": "r²SCAN", "program": "our DFT code", "known_error": "On alloys and other crystals with few anions or none in our tests, it missed measured formation enthalpies by 0.05 eV per atom and volumes by 1.5% on average. Its competing phases and elements may have used any of our builds. Put on one zero, their energies agreed within 0.13 meV per atom in nine of ten, but about one magnetic run in fifty ended in another state."}, "notes": ["A learned potential took the relaxation's first steps, and DFT finished it. No distortion of lower symmetry was looked for, except any that an order of spins or orbitals brings, so the crystal may be unstable against one.", "The values with spin–orbit coupling rest on a further run, with no atom moved. All the others leave it out. In our tests on six compounds, our DFT code and VASP differed by 0.01 eV per atom on average in the coupling's effect on the formation energy.", "The hull is built from a list of measured and predicted phases of these elements, in the same method. Most of those were relaxed by a learned potential and then loosely by DFT, which in a few left the potential's cell as it was.", "In our tests the cohesive energies of 22 transition metals missed by 0.4 eV per atom on average, and a compound carries its elements' errors in proportion.", "The states at the Fermi level are averaged over about 0.1 eV.", "The formation energy is relative to bcc Ba, fcc Pt and hcp Zn.", "Our list of phases has no other structure of this formula, so none was compared."], "structure": {"cell": {"a": 7.954, "c": 4.091}, "sites": [["Ba", "2a", 0, 0, 0], ["Pt", "4f", 0.2738, 0.2738, 0], ["Zn", "8i", 0.1487, 0.5854, 0]], "relaxed_in": "r²SCAN", "before_relaxation": {"source": "a calculated one from the Alexandria database", "space_group": "P4_2/mnm", "cell": {"a": 8.107, "c": 4.101}, "sites": [["Ba", "2a", 0, 0, 0], ["Pt", "4f", 0.2751, 0.2751, 0], ["Zn", "8i", 0.1524, 0.5837, 0]]}}, "values": {"formation_energy_eV_per_atom": -0.591, "energy_above_hull_meV_per_atom": 4, "cohesive_energy_eV_per_atom": 3.35, "band_gap_eV": 0.0, "states_at_fermi_level_per_eV_per_atom": 0.27, "unenhanced_sommerfeld_coefficient_mJ_per_K2_per_mol_of_atoms": 0.63, "density_g_per_cm3": 10.12, "volume_Å3_per_atom": 18.49, "magnetic_order": "none", "formation_energy_with_spin_orbit_eV_per_atom": -0.566, "band_gap_with_spin_orbit_eV": 0.0, "states_at_fermi_level_with_spin_orbit_per_eV_per_atom": 0.26, "dimensions_of_bonding": 3, "is_polar": false, "nearest_neighbours_Å": {"Pt–Zn": 2.61, "Ba–Pt": 3.08}, "neighbours": {"Ba": "6 Pt (2 at 3.08 and 4 at 3.26 Å) and 12 Zn (4 at 3.50 and 8 at 3.53 Å)", "Pt": "6 Zn (4 at 2.61 and 2 at 2.67 Å) and 3 Ba (1 at 3.08 and 2 at 3.26 Å)", "Zn": "3 Pt (2 at 2.61 and 1 at 2.67 Å), 6 Zn (1 at 2.73, 4 at 2.81 and 1 at 2.99 Å) and 3 Ba (1 at 3.50 and 2 at 3.53 Å)"}, "lowest_mixture_of_other_formulas": [{"formula": "BaPt2Zn3", "space_group": "Cmcm", "share_of_atoms": 0.714, "formation_energy_eV_per_atom": -0.664, "structure_is_from": "Alexandria"}, {"formula": "BaPt2Zn9", "space_group": "I4_1/amd", "share_of_atoms": 0.286, "formation_energy_eV_per_atom": -0.422, "structure_is_from": "Alexandria"}], "energy_above_that_mixture_meV_per_atom": 4}, "notes_on_the_results": {"notes": ["The relaxed crystal is itself among the listed phases, one built by analogy with a form of BaPt₂Cd₄.", "No lower state came from starting with parallel spins.", "Its electrons could fill whole bands, but these overlap the next by at least 1.98 eV."]}, "run_times": {"relaxation_and_ground_state": ["The learned potential PET-MAD, first guess at the structure, which DFT may not use (14 atoms): 26 s on 4 vCPUs (AMD EPYC).", "Our DFT code, r²SCAN single point, 5 runs (14 atoms): from 15 s (160 k-points, light settings) to 29 s (350 k-points) on 4 vCPUs (AMD EPYC), summing to 1.9 min.", "Our DFT code, r²SCAN relaxation (14 atoms, 160 k-points, 5 steps): 12 s on 16 vCPUs (AMD EPYC).", "Our DFT code, r²SCAN single point with band energies (14 atoms, 180 k-points, bands at 108 k-points): 19 s on 16 vCPUs (AMD EPYC).", "Our DFT code, r²SCAN single point with density of states (14 atoms, 108 k-points, 864-point k-mesh for the density of states): 16 s on 16 vCPUs (AMD EPYC).", "Our DFT code, r²SCAN+SOC single point with density of states (14 atoms, 108 k-points, 864-point k-mesh for the density of states): 43 s on 16 vCPUs (AMD EPYC).", "Together these used 33 vCPU-minutes."]}}